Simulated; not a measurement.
{"formula": "YCoNiSi2", "space_group": "I-4m2", "property": "electric field gradients and quadrupole couplings", "method": {"name": "r²SCAN", "program": "our DFT code", "known_error": "In our tests on 74 crystals, none a known magnet or with a U, 83 quadrupole couplings lay typically 10% from the measured ones, but small ones can be far off, and in four salts with nearly degenerate d orbitals Fe's Mössbauer splittings were mostly 1.6 to 3 times too large."}, "notes": ["The gradients are for atoms at rest. Vzz is the tensor's principal value of largest size. A coupling is the size of eQVzz/h, for the isotope's tabulated quadrupole moment Q (Stone, IAEA, INDC(NDS)-0833, 2021).", "The gradient at Ni is less sure than the known error says. In our repeats of gradients over 0.3 × 10²¹ V/m² that passed our other checks, our DFT code's and VASP's sizes differed by over a quarter at 17 of 48 sites of Ni and 12 of 44 of Ir, against 4% of all others.", "The gradients are those of the magnetic state, whose order, uneven filling of the orbitals or slight distortion can give a site a gradient or an asymmetry that the structure's symmetry forbids. Where it makes a site's atoms differ, the largest is given. An NQR line leaves out the hyperfine field of that order, which would split it.", "The remaining notes are on the crystal's structure and ground state.", "r²SCAN can give a metal moments that are too large, or that the real one lacks, and can choose the wrong order."], "caution": "Some of these results are doubtful; see the notes after them.", "structure": {"cell": {"a": 3.932, "c": 9.558}, "sites": [["Y", "2a", 0, 0, 0], ["Co", "2c", 0, 0.5, 0.25], ["Ni", "2d", 0, 0.5, 0.75], ["Si", "4e", 0, 0, 0.3715]], "relaxed_in": "r²SCAN", "starting_structure": "a calculated one from the Alexandria database"}, "values": {"sites": {"Y": {"Vzz_1e21_V_per_m2": -1.53, "asymmetry": 0.0}, "Co": {"Vzz_1e21_V_per_m2": -3.03, "asymmetry": 0.0, "Vzz_axis": "along c", "isotope": "59Co", "quadrupole_coupling_size_MHz": 30.7, "highest_NQR_line_MHz": 6.59}, "Ni": {"Vzz_1e21_V_per_m2": -2.15, "asymmetry": 0.0, "isotope": "61Ni", "quadrupole_coupling_size_MHz": 8.41, "highest_NQR_line_MHz": 4.21}, "Si": {"Vzz_1e21_V_per_m2": 2.23, "asymmetry": 0.19}}}, "ground_state": {"method": "r²SCAN", "program": "our DFT code", "energy_above_hull_meV_per_atom": 0, "magnetic_order": "ferromagnetic"}, "notes_on_the_results": {"notes": ["By Löwdin's projections, Co's d orbitals hold 7.94 electrons, and dxy + dx²−y² − (dxz + dyz)/2 − dz² is −0.13, with z along the axis of Vzz. These counts move charge from anions to cations, so they compare only between sites with like neighbours, and to about 0.03 electron. A positive imbalance makes Vzz more positive, but uneven p orbitals, which aren't counted, often outweigh it.", "At Y, Ni and Si, a coarser mesh of k-points may change the gradient by up to a quarter, or by 0.04 × 10²¹ V/m² where it is small."]}, "run_times": {"this_property": ["Our DFT code, r²SCAN single point with electric field gradients, 2 runs (5 atoms, spin-polarised): 40 s (3,087 k-points) and 65 s (5,400 k-points) on 16 vCPUs (AMD EPYC).", "Our DFT code, r²SCAN single point (5 atoms, 1,568 k-points, spin-polarised): 80 s on 4 vCPUs (AMD EPYC).", "Together these used 33 vCPU-minutes."]}}